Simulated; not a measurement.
{"formula": "Ag2ZnSiSe4", "space_group": "I-4", "property": "band gap's change with temperature", "method": {"name": "the non-adiabatic theory of Allen, Heine and Cardona, with r²SCAN's electrons and harmonic phonons from displaced atoms in a supercell, and a learned potential's thermal expansion", "program": "VASP 6.6.1, with our DFT code for the Born charges, the electronic permittivity and the expansion's effect on the gap; UPET 0.3.1 for the learned potentials; phonopy 4.13.0 to test the phonons; and our own scripts for the force constants, the longest polar waves, Fröhlich's estimate and the expansion", "known_error": "In our tests on tetrahedral group IV, III–V and II–VI semiconductors, 12 slopes near 300 K were typically 12% off measurement, mostly too gentle, and 15 zero-point shifts 40% off (most against the values in Miglio et al., arXiv:2011.12765), mostly too large in size, but other crystals may err far more: in LiH the method missed nearly all of the gap's measured fall from 0 to 300 K."}, "notes": ["Each shift, and each change of the cell, is from the static crystal, whose atoms are at rest. A band edge's shift is positive upward in energy. The edges' wave vectors are the ground state's, and a real or warm crystal may order its valleys otherwise. Excitons, spin–orbit coupling and the phonons' anharmonicity are left out.", "The thermal expansion is by the quasi-harmonic approximation to first order, in the learned potential PET-OMAD, on a structure that the potential relaxed and DFT didn't. Its strains are put on the cell that is given, and DFT gives their effect on the gap.", "Such potentials' expansions are typically 10 to 20% off measurement, and sometimes far more, and they often err on which axis expands more.", "The phonons were calculated in one supercell, of 64 atoms and with one wave vector for its electrons, and interpolated to a mesh of 16×16×16, with a correction for longer polar waves.", "The interpolation has the atoms' dipoles but not their quadrupoles, which overstates the piezoelectric coupling to sound, and can steepen the gap's fall by a few hundredths of a meV/K.", "The real gap of some compounds of Ag widens with warming. If this is such a crystal, even the slope's sign may be wrong. After our tests, and with our DFT code, this method gave PbTe +0.03 meV/K in all and −0.08 at a fixed lattice, against a measured +0.3 to +0.5 (quoted in arXiv:1809.02643).", "Fröhlich's binding, αħω, is what the field of the polar phonons alone would give a carrier at its band edge, and is only for comparison. Its mass is the square of the mean of √m over directions and over the edge's bands, a polar phonon's energy from the edge.", "The gap at 300 K is the ground state's gap plus the shift, so it has that gap's error.", "The remaining notes are on the crystal's structure and ground state.", "r²SCAN puts Cu's and Ag's filled d levels too high, so such a compound's gap is typically 0.6 to 1.1 eV too narrow, and can close."], "caution": "Some of these results are doubtful; see the notes after them.", "values": {"slope_at_300_K_meV_per_K": -0.24, "zero_point_shift_meV": -75, "shift_at_300_K_meV": -110, "change_from_0_to_300_K_meV": -35, "band_gap_at_300_K_in_r²SCAN_eV": 1.29, "by_vibrations_at_a_fixed_lattice": {"slope_at_300_K_meV_per_K": -0.18, "zero_point_shift_meV": -62, "shift_at_300_K_meV": -89}, "by_thermal_expansion": {"slope_at_300_K_meV_per_K": -0.05, "zero_point_shift_meV": -13, "shift_at_300_K_meV": -21}, "valence_edge_at_a_fixed_lattice": {"at": "Γ", "slope_at_300_K_meV_per_K": 0.07, "zero_point_shift_meV": 37, "shift_at_300_K_meV": 42}, "conduction_edge_at_a_fixed_lattice": {"at": "Γ", "slope_at_300_K_meV_per_K": -0.11, "zero_point_shift_meV": -24, "shift_at_300_K_meV": -47}, "frohlich_coupling": {"hole": 0.86, "electron": 0.36}, "frohlich_binding_meV": {"hole": 21, "electron": 9}, "frohlich_mass_m_e": {"hole": 0.77, "electron": 0.14}, "mean_electronic_permittivity": 7.0, "mean_static_permittivity": 9.8, "mean_polar_phonon_meV": 25, "mean_phonon_meV": 19, "rms_displacement_along_one_axis_pm": {"Si": {"0 K": 4.9, "300 K": 10.3}, "Zn": {"0 K": 5.1, "300 K": 13.4}, "Se": {"0 K": 4.6, "300 K": 12.6}, "Ag": {"0 K": 5.6, "300 K": 18.7}}, "volume_change_in_a_learned_potential_percent": {"0 K": 0.42, "300 K": 0.67}, "axes_change_at_300_K_in_a_learned_potential_percent": {"a": 0.44, "c": -0.21}}, "structure": {"cell": {"a": 5.981, "c": 10.79}, "sites": [["Ag", "2a", 0, 0, 0], ["Ag", "2c", 0, 0.5, 0.25], ["Zn", "2b", 0, 0, 0.5], ["Si", "2d", 0, 0.5, 0.75], ["Se", "8g", 0.2096, 0.2645, 0.6295]], "relaxed_in": "r²SCAN", "starting_structure": "a calculated one, made by putting other elements into a structure from the Materials Project or the Crystallography Open Database and relaxing it with the learned potential PET-OMat"}, "ground_state": {"method": "r²SCAN", "program": "our DFT code", "energy_above_hull_meV_per_atom": 6, "band_gap_eV": 1.4, "magnetic_order": "none"}, "notes_on_the_results": {"notes": ["A second learned potential, PET-MAD, gives its own expansion, likewise of a structure that it relaxed, which moves the gap by −12 meV at 0 K and −19 meV at 300 K, with a slope of −0.049 meV/K.", "Halving that mesh moves the shifts at 0 and 300 K by 10 and 2 meV, and the slope by 0.05 meV/K.", "Another valley lies close to the valence edge, and may shift differently.", "Ag moves so far that anharmonicity, which is left out, probably matters at 300 K.", "In VASP's runs for the vibrations, the gap between the wave vectors of the ground state's edges is 1.38 eV before any shift."]}, "run_times": {"this_property": ["Our DFT code, r²SCAN single point, 8 runs (8 atoms): from 12 s (128 k-points) to 17 s (200 k-points) on 4 vCPUs (AMD EPYC), summing to 2.0 min.", "Our DFT code, r²SCAN DFPT permittivity and Born charges with their ground state (8 atoms, 128 k-points, further k-points of its own for the field's response): 39 s on 16 vCPUs (AMD EPYC).", "The learned potential PET-OMAD, relaxation, and quasi-harmonic phonons in supercells (8-atom unit cell): 1.9 min on 4 vCPUs (AMD EPYC).", "Our DFT code, r²SCAN single point with band energies, 10 runs (8 atoms, 4×4×4 k-mesh): from 7 s (bands at 5 k-points) to 17 s (bands at 45 k-points) on 4 vCPUs (AMD EPYC), summing to 2.3 min.", "The learned potential PET-MAD, relaxation, and quasi-harmonic phonons in supercells (8-atom unit cell): 3.2 min on 4 vCPUs (AMD EPYC)."]}}